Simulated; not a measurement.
{"formula": "YRhAl", "space_group": "Pnma", "property": "electric field gradients and quadrupole couplings", "method": {"name": "r²SCAN", "program": "dft", "known_error": "In our tests on 74 crystals, 83 quadrupole couplings of various elements lay typically 10% from the measured ones, and within 25% four times in five, though small ones can be far off."}, "notes": ["The gradients are for atoms at rest. Vzz is the tensor's principal value of largest size. A coupling is the size of eQVzz/h, for the isotope's tabulated quadrupole moment Q (Stone, IAEA, INDC(NDS)-0833, 2021). A site's number counts its element's sites in the structure's order."], "caution": "Some of these results are doubtful; see the notes after them.", "values": {"sites": {"Y1": {"Vzz_1e21_V_per_m2": -3.66, "asymmetry": 0.18}, "Y2": {"Vzz_1e21_V_per_m2": 5.35, "asymmetry": 0.03}, "Rh1": {"Vzz_1e21_V_per_m2": 15.4, "asymmetry": 0.25}, "Rh2": {"Vzz_1e21_V_per_m2": 9.24, "asymmetry": 0.31}, "Al1": {"Vzz_1e21_V_per_m2": -0.73, "asymmetry": 0.96, "Vzz_axis": "at 47° to its shortest bond (to Rh)", "isotope": "27Al", "quadrupole_coupling_size_MHz": 2.57, "highest_NQR_line_MHz": 0.684}, "Al2": {"Vzz_1e21_V_per_m2": 1.63, "asymmetry": 0.57, "Vzz_axis": "at 87° to its shortest bond (to Rh)", "isotope": "27Al", "quadrupole_coupling_size_MHz": 5.79, "highest_NQR_line_MHz": 1.64}}}, "structure": {"cell": {"a": 6.935, "b": 4.203, "c": 15.687}, "sites": [["Y", "4c", 0.0298, 0.25, 0.2189], ["Y", "4c", 0.157, 0.25, 0.4394], ["Rh", "4c", 0.23, 0.25, 0.0693], ["Rh", "4c", 0.263, 0.25, 0.8154], ["Al", "4c", 0.0044, 0.25, 0.938], ["Al", "4c", 0.1412, 0.25, 0.6481]], "relaxed_in": "r²SCAN", "starting_structure": "a guess, made by putting other elements into another crystal's structure, and relaxing or resizing it with learned potentials"}, "ground_state": {"method": "r²SCAN", "program": "dft", "energy_above_hull_meV_per_atom": 17, "magnetic_order": "none"}, "notes_on_the_results": {"notes": ["By Löwdin's projections, Al1's p orbital along the axis of Vzz holds 0.79 electrons, and the two across it 0.75 each on average; Al2's p orbital along the axis of Vzz holds 0.73 electrons, and the two across it 0.80 each on average. These counts move charge from anions to cations, so they compare only between sites with like neighbours, and to about 0.03 electron. In our tests an imbalance of under 0.2 electron followed the gradient poorly.", "At Y1, Y2, Rh1 and Rh2, a coarser mesh of k-points may change the gradient by up to a quarter, or by 0.04 × 10²¹ V/m² where it is small.", "Where the asymmetry is near 1, Vzz's sign and axis say little.", "The remaining notes are on the crystal's structure and ground state.", "The crystal lies 17 meV per atom above another structure of this formula, one built by analogy with a form of HoRhAl, in space group Pnma too but with its atoms arranged differently."]}, "run_times": {"this_property": ["r²SCAN single point with electric field gradients, 2 runs (24 atoms): 22 s (216 k-points) and 51 s (396 k-points) on 16 vCPUs (Intel Xeon).", "r²SCAN single point (24 atoms, 216 k-points): 52 s on 16 vCPUs (Intel Xeon).", "Together these used 33 vCPU-minutes."]}}